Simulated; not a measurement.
{"formula": "Ca2La2Ir", "space_group": "P4/mmm", "property": "relaxed structure and formation energy", "method": {"name": "r²SCAN", "program": "our DFT code", "known_error": "On alloys and other crystals with few anions or none in our tests, it missed measured formation enthalpies by 0.05 eV per atom and volumes by 1.5% on average. Its competing phases and elements may have used any of our builds. Put on one zero, their energies agreed within 0.13 meV per atom in nine of ten, but about one magnetic run in fifty ended in another state."}, "notes": ["A learned potential took the relaxation's first steps, and DFT finished it. No distortion of lower symmetry was looked for, except any that an order of spins or orbitals brings, so the crystal may be unstable against one.", "The values with spin–orbit coupling rest on a further run, with no atom moved. All the others leave it out. In our tests on six compounds, our DFT code and VASP differed by 0.01 eV per atom on average in the coupling's effect on the formation energy.", "The hull is built from a list of measured and predicted phases of these elements, in the same method. Most of those were relaxed by a learned potential and then loosely by DFT, which in a few left the potential's cell as it was.", "In our tests the cohesive energies of 22 transition metals missed by 0.4 eV per atom on average, and a compound carries its elements' errors in proportion.", "The states at the Fermi level are averaged over about 0.1 eV.", "A label such as Ca1 counts that element's sites, in the structure's order.", "The formation energy is relative to fcc Ca, double hcp La and fcc Ir.", "Our list of phases has no other structure of this formula, so none was compared."], "structure": {"cell": {"a": 5.61, "c": 5.886}, "sites": [["Ca", "1a", 0, 0, 0], ["Ca", "1c", 0.5, 0.5, 0], ["La", "2e", 0, 0.5, 0.5], ["Ir", "1b", 0, 0, 0.5]], "relaxed_in": "r²SCAN", "before_relaxation": {"source": "a calculated one from the Alexandria database", "space_group": "P4/mmm", "cell": {"a": 5.63, "c": 5.845}, "sites": [["Ca", "1a", 0, 0, 0], ["Ca", "1c", 0.5, 0.5, 0], ["La", "2e", 0, 0.5, 0.5], ["Ir", "1b", 0, 0, 0.5]]}}, "values": {"formation_energy_eV_per_atom": -0.378, "energy_above_hull_meV_per_atom": 33, "cohesive_energy_eV_per_atom": 4.21, "band_gap_eV": 0.0, "states_at_fermi_level_per_eV_per_atom": 0.74, "unenhanced_sommerfeld_coefficient_mJ_per_K2_per_mol_of_atoms": 1.74, "density_g_per_cm3": 4.93, "volume_Å3_per_atom": 37.05, "magnetic_order": "none", "formation_energy_with_spin_orbit_eV_per_atom": -0.359, "band_gap_with_spin_orbit_eV": 0.0, "states_at_fermi_level_with_spin_orbit_per_eV_per_atom": 0.74, "dimensions_of_bonding": 3, "is_polar": false, "nearest_neighbours_Å": {"La–Ir": 2.81, "Ca–Ir": 2.94, "Ca–Ca": 3.97}, "neighbours": {"Ca1": "2 Ir at 2.94 Å (180° apart) and 4 Ca at 3.97 Å", "Ca2": "4 Ca at 3.97 Å and 8 La at 4.07 Å [cuboctahedron]", "La": "2 Ir at 2.81 Å (180° apart), 4 La at 3.97 Å and 8 Ca at 4.07 Å", "Ir": "4 La at 2.81 Å and 2 Ca at 2.94 Å"}, "lowest_mixture_of_other_formulas": [{"formula": "La2Ir", "space_group": "Pnma", "share_of_atoms": 0.6, "formation_energy_eV_per_atom": -0.685, "structure_is_from": "Alexandria"}, {"formula": "Ca", "share_of_atoms": 0.4}], "energy_above_that_mixture_meV_per_atom": 33}, "notes_on_the_results": {"notes": ["No lower state came from starting with parallel spins."]}, "run_times": {"relaxation_and_ground_state": ["The learned potential PET-MAD, first guess at the structure, which DFT may not use (5 atoms): 12 s on 4 vCPUs (AMD EPYC).", "Our DFT code, r²SCAN single point, 4 runs (5 atoms): from 7 s (192 k-points, light settings) to 18 s (192 k-points, spin-polarised, light settings) on 4 vCPUs, summing to 49 s.", "Our DFT code, r²SCAN relaxation (5 atoms, 200 k-points, 6 steps): 19 s on 4 vCPUs (AMD EPYC).", "Our DFT code, r²SCAN relaxation (5 atoms, 490 k-points, 4 steps): 10 s on 16 vCPUs (AMD EPYC).", "Our DFT code, r²SCAN single point with band energies (5 atoms, 250 k-points, bands at 138 k-points): 16 s on 4 vCPUs (AMD EPYC).", "Our DFT code, r²SCAN single point with density of states (5 atoms, 5×5×5 k-mesh, 10×10×10 k-mesh for the density of states): 12 s on 4 vCPUs (AMD EPYC).", "Our DFT code, r²SCAN+SOC single point with density of states (5 atoms, 5×5×5 k-mesh, 10×10×10 k-mesh for the density of states): 21 s on 16 vCPUs (AMD EPYC).", "Together these used 15 vCPU-minutes."]}}